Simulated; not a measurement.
{"formula": "CaTaO2N", "space_group": "Pmc2_1", "property": "a calculation that gave no result", "of": "the paramagnet's gap, local moments and mass enhancement, from its d electrons' repulsion", "method": {"name": "DFT+DMFT, starting from the crystal as relaxed in r²SCAN", "program": "Quantum ESPRESSO 7.5", "settings": {"double_counting": "following", "kelvin": 600, "anion_u": true}, "in_general": "Dynamical mean-field theory solves open d shells' density–density repulsion by quantum Monte Carlo, without magnetic order, spin–orbit coupling or correlations between atoms. It starts from DFT, with a fixed U lowering anions' p levels. U is from linear response (±0.5 eV), and J 70% of the atom's. Gaps are mostly within 1 eV of measurement (Fe₂O₃'s is nearly doubled), γ within about threefold. Some Mott insulators stay metallic. Its bands are r²SCAN's, or PBEsol's if that loop fails, lets a d count run away or loses a high spin. In our tests its gaps on r²SCAN's and PBEsol's bands differed by up to about 0.8 eV, either way. On r²SCAN's its γ was lower in 9 of 10 metals, typically by 15%, and so further below measurement in 8. On r²SCAN's bands over a third of the high-spin oxides of Mn, Fe and Co didn't settle, and so got no values. On PBEsol's, the fluoride MnF₂'s gap is 2 to 4 eV too narrow. Quantum ESPRESSO gives the bands and U. TRIQS gives the orbitals and lattice sums, and w2dynamics the Monte Carlo, which TRIQS repeats. Our own scripts run the loop, fit the self-energy, and derive gaps, masses and γ.", "caveats": ["The real crystal has O and N mixed. This is an ordered model of it."]}, "notes": ["Its times may leave out other runs that it had begun."], "structure": {"cell": {"a": 7.788, "b": 5.559, "c": 5.667}, "sites": [["Ca", "2a", 0, 0.2352, 0], ["Ca", "2b", 0.5, 0.2565, 0.0825], ["Ta", "4c", 0.2543, 0.2645, 0.5469], ["O", "2a", 0, 0.329, 0.5475], ["O", "2b", 0.5, 0.1531, 0.5026], ["O", "4c", 0.2034, 0.0378, 0.2348], ["N", "4c", 0.2953, 0.4643, 0.8154]], "relaxed_in": "r²SCAN", "starting_structure": "a calculated one from the Materials Project"}, "notes_on_the_results": {"notes": ["In PBEsol without spin, the d shell of Ta has under 0.25 states in the nearest 1.5 eV of the filled bands or of the empty ones. That is this method's cut-off, so it finds no open shell to correlate."]}, "run_times": {"this_calculation": ["Quantum ESPRESSO, PBEsol ground state with its orbital projections (20 atoms): 56 s on 16 vCPUs (Intel Xeon)."]}}